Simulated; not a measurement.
{"formula": "C14H14N4O4", "space_group": "P-1", "property": "orbital make-up of the electronic states", "method": {"name": "r²SCAN+rVV10, with Löwdin's projections of the states", "program": "our DFT code", "known_error": "In our tests on 61 crystals, our DFT code and VASP agreed within 0.05 eV on a centre and 1 point on a share nine times in ten, but another choice of orbitals often changes a share by 10 to 60% of itself, and typically moves a centre by 0.1 eV, or by 0.3 for an early metal's d and 0.7 for a metal's p."}, "notes": ["Our DFT code projects the states on free atoms' orbitals, made orthogonal by Löwdin's method, and our own script averages over energy, so counts and shares are approximate.", "A shell's centre is the mean energy of the middle 80% of its filled states, over all its element's atoms, and its marks are the means around their 10% and 90% points. Its count includes its share of the bonds, so a formally empty shell has one too.", "What a shell has below the lowest energy that is counted, as in the 2s bands of N, O and F, is left out, so its count can be short.", "Energies are from the valence-band top, and states are counted down to −12 eV. A shell may have gaps between its marks, so its centre is a mean and needn't be a level. Weight in a distant band can pull a mark far out, and the centre too.", "The shares of the highest filled and the lowest empty state are means over any states that are degenerate with them. Those within 0.3 eV can differ, since a flatter band nearby can outweigh that state.", "The rest of the states lies in shells that aren't named, such as most elements' outer s, or in no orbital, as between the atoms."], "caution": "The crystal's structure or ground state is in some doubt; see the notes after the results.", "structure": {"cell": {"a": 4.62, "b": 8.541, "c": 8.823, "alpha": 107.24, "beta": 96.14, "gamma": 98.44}, "sites": [["C", "2i", 0.0413, 0.2437, 0.0329], ["C", "2i", 0.0421, 0.5187, 0.6997], ["C", "2i", 0.0647, 0.0906, 0.5148], ["C", "2i", 0.1646, 0.7889, 0.8719], ["C", "2i", 0.1721, 0.5254, 0.2147], ["C", "2i", 0.2147, 0.4029, 0.0782], ["C", "2i", 0.2881, 0.1155, 0.4079], ["H", "2i", 0.0632, 0.1496, 0.9236], ["H", "2i", 0.1105, 0.8411, 0.5051], ["H", "2i", 0.0917, 0.4288, 0.5948], ["H", "2i", 0.1723, 0.1514, 0.6397], ["H", "2i", 0.3047, 0.9107, 0.8998], ["H", "2i", 0.2972, 0.6515, 0.2501], ["H", "2i", 0.4446, 0.7104, 0.637], ["O", "2i", 0.3551, 0.0027, 0.3035], ["O", "2i", 0.4041, 0.275, 0.4394], ["N", "2i", 0.2047, 0.6725, 0.7407], ["N", "2i", 0.4175, 0.4294, 0.9749]], "relaxed_in": "r²SCAN+rVV10", "starting_structure": "a measured one from the Crystallography Open Database"}, "values": {"filled_shells": {"C 2p": {"electrons_per_atom": 2.6, "centre_eV": -4.81, "lower_mark_eV": -9.0, "upper_mark_eV": -1.1}, "H 1s": {"electrons_per_atom": 0.6, "centre_eV": -5.48, "lower_mark_eV": -9.4, "upper_mark_eV": -2.6}, "O 2p": {"electrons_per_atom": 4.6, "centre_eV": -3.26, "lower_mark_eV": -7.5, "upper_mark_eV": -0.4}, "N 2p": {"electrons_per_atom": 3.3, "centre_eV": -4.11, "lower_mark_eV": -9.2, "upper_mark_eV": -0.5}}, "shares_within_0.3_eV_of_the_valence_band_top_percent": {"N 2p": 39, "O 2p": 38, "C 2p": 10, "H 1s": 1, "the rest": 12}, "shares_within_0.3_eV_of_the_conduction_band_bottom_percent": {"N 2p": 60, "C 2p": 37, "the rest": 2}, "shares_of_the_highest_filled_state_percent": {"N 2p": 67, "C 2p": 11, "H 1s": 1, "O 2p": 1, "the rest": 19}, "shares_of_the_lowest_empty_state_percent": {"N 2p": 59, "C 2p": 38, "the rest": 2}}, "ground_state": {"method": "r²SCAN+rVV10", "program": "our DFT code", "energy_above_hull_meV_per_atom": 243, "magnetic_order": "none"}, "notes_on_the_results": {"notes": ["The remaining notes are on the crystal's structure and ground state.", "Its volume ends 9% smaller than in the measured structure from which it began. The calculation leaves out thermal and zero-point expansion.", "In our tests on crystals of molecules, so narrow a gap in r²SCAN+rVV10 was typically 25 to 40% narrower than HSE06's, which may itself be too narrow."]}, "run_times": {"this_property": ["Our DFT code, r²SCAN+rVV10 single point with density of states (36 atoms, 54 k-points, 588-point k-mesh for the density of states): 37 s on 16 vCPUs (AMD EPYC)."]}}